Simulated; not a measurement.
{"formula": "ScMn5Ga7", "space_group": "Imm2", "property": "relaxed structure and formation energy", "method": {"name": "r²SCAN", "program": "dft", "known_error": "On magnetic metals in our tests, it missed measured formation enthalpies by 0.08 eV per atom and volumes by 2% on average. Its competing phases and elements may have used any of our builds. Put on one zero, their energies agreed within 0.13 meV per atom in nine of ten, but about one magnetic run in fifty ended in another state."}, "notes": ["A learned potential took the relaxation's first steps, and DFT finished it. No distortion of lower symmetry was looked for, except any that an order of spins or orbitals brings, so the crystal may be unstable against one.", "The hull is built from a list of measured and predicted phases of these elements, in the same method. Most of those were relaxed by a learned potential and then loosely by DFT, which in a few left the potential's cell as it was.", "In our tests the cohesive energies of 22 transition metals missed by 0.4 eV per atom on average, and a compound carries its elements' errors in proportion.", "The states at the Fermi level are averaged over about 0.1 eV.", "A label such as Mn1 counts that element's sites, in the structure's order.", "The formation energy is relative to hcp Sc (ferromagnetic in r²SCAN, unlike the real metal; the moments lower that metal by about 40 meV per Sc atom), antiferromagnetic δ-Mn (lower in r²SCAN than its usual form) and α-Ga.", "Our list of phases has no other structure of this formula, so none was compared.", "A non-collinear magnetic order, of which none was calculated, may be lower.", "r²SCAN can give a metal moments that are too large, or that the real one lacks, and can choose the wrong order.", "r²SCAN's large moments on Mn made several metals' volumes over 5% too large in our tests."], "caution": "Some of these results are doubtful; see the notes after them.", "structure": {"cell": {"a": 5.235, "b": 8.804, "c": 8.654}, "sites": [["Sc", "2a", 0, 0, 0], ["Mn", "2b", 0, 0.5, 0.2503], ["Mn", "8e", 0.2471, 0.2512, 0.7433], ["Ga", "2a", 0, 0, 0.3348], ["Ga", "2a", 0, 0, 0.6539], ["Ga", "2b", 0, 0.5, 0.7314], ["Ga", "4d", 0, 0.3049, 0.4878], ["Ga", "4d", 0, 0.3307, -0.0013]], "relaxed_in": "r²SCAN", "before_relaxation": {"source": "a calculated one from the Alexandria database", "space_group": "Imm2", "cell": {"a": 5.132, "b": 8.57, "c": 8.609}, "sites": [["Sc", "2a", 0, 0, 0], ["Mn", "2b", 0, 0.5, 0.2634], ["Mn", "8e", 0.2452, 0.2501, 0.755], ["Ga", "2a", 0, 0, 0.3316], ["Ga", "2a", 0, 0, 0.6814], ["Ga", "2b", 0, 0.5, 0.7385], ["Ga", "4d", 0, 0.3038, 0.4973], ["Ga", "4d", 0, 0.3337, 0.0142]]}}, "values": {"formation_energy_eV_per_atom": -0.248, "energy_above_hull_meV_per_atom": 78, "cohesive_energy_eV_per_atom": 3.33, "band_gap_eV": 0.0, "states_at_fermi_level_per_eV_per_atom": 0.52, "unenhanced_sommerfeld_coefficient_mJ_per_K2_per_mol_of_atoms": 1.23, "density_g_per_cm3": 6.73, "volume_Å3_per_atom": 15.34, "magnetic_order": "antiferromagnetic", "kind_of_order_is_decided_in_this_method": false, "net_moment_μB_per_formula_unit": 0.0, "dimensions_of_bonding": 3, "is_polar": true, "nearest_neighbours_Å": {"Mn–Ga": 2.54, "Mn–Mn": 2.58, "Sc–Ga": 2.9}, "neighbours": {"Sc": "10 Ga at 2.90 to 3.30 Å and 10 Mn (4 at 3.31 and 6 at 3.39 Å)", "Mn1": "4 Mn at 2.58 Å, 6 Ga (2 at 2.64, 2 at 2.68 and 2 at 2.75 Å) and 2 Sc at 3.39 Å [distorted icosahedron]", "Mn2": "7 Ga at 2.54 to 2.68 Å, 3 Mn (1 at 2.58, 1 at 2.59 and 1 at 2.65 Å) and 2 Sc at 3.31 and 3.39 Å [icosahedron]", "Ga1": "4 Mn at 2.68 Å, 9 Ga at 2.76 to 3.33 Å and 1 Sc at 2.90 Å", "Ga2": "6 Mn (4 at 2.68 and 2 at 2.75 Å), 7 Ga (1 at 2.76, 2 at 3.04 and 4 at 3.30 Å) and 1 Sc at 3.00 Å", "Ga3": "4 Mn at 2.55 Å, 6 Ga (2 at 2.72, 2 at 2.75 and 2 at 2.77 Å) and 2 Sc at 3.30 Å [distorted icosahedron]", "Ga4": "5 Mn (2 at 2.54, 2 at 2.60 and 1 at 2.68 Å), 5 Ga at 2.72 to 3.04 Å and 2 Sc at 3.13 Å", "Ga5": "5 Mn (2 at 2.60, 1 at 2.64 and 2 at 2.66 Å), 8 Ga at 2.75 to 3.33 Å and 1 Sc at 2.91 Å"}, "lowest_mixture_of_other_formulas": [{"formula": "MnGa", "space_group": "P4/mmm", "share_of_atoms": 0.769, "formation_energy_eV_per_atom": -0.236, "structure_is_from": "the Materials Project"}, {"formula": "ScGa2", "space_group": "Imma", "share_of_atoms": 0.231, "formation_energy_eV_per_atom": -0.624, "structure_is_from": "the Materials Project"}], "energy_above_that_mixture_meV_per_atom": 78}, "notes_on_the_results": {"notes": ["The magnetic order is undecided, since the lowest states are too close to rank with confidence.", "In its magnetic order, a distortion strains the crystal by up to 0.5% and shifts atoms by up to 0.07 Å, which is averaged out in the structure that is given."]}, "run_times": {"relaxation_and_ground_state": ["The learned potential PET-OMat, first guess at the structure, which DFT may not use (13 atoms): 11 s on 4 vCPUs (Intel Xeon).", "r²SCAN single point, 23 runs: from 19 s (13 atoms, 256 k-points, light settings) to 3.6 min (13 atoms, 500 k-points, spin-polarised) on 4 vCPUs, summing to 31 min.", "r²SCAN single point, 8 runs (spin-polarised): from 9 s (13 atoms, 256 k-points, light settings) to 2.2 min (26 atoms, 300 k-points) on 16 vCPUs, summing to 7.2 min.", "r²SCAN single point, 5 runs (spin-polarised): from 3 s (13 atoms, 256 k-points, light settings) to 6 s (26 atoms, 240 k-points) on one H100 GPU, summing to 22 s.", "r²SCAN relaxation, 3 runs (spin-polarised, 6 steps): from 5 s (13 atoms, 180 k-points) to 8 s (26 atoms, 120 k-points) on one H100 GPU, summing to 18 s.", "r²SCAN relaxation, 5 runs (spin-polarised): from 1.7 min (13 atoms, 160 k-points, 8 steps) to 6.5 min (26 atoms, 90 k-points, 7 steps) on 4 vCPUs, summing to 16 min.", "r²SCAN relaxation, 2 runs (26 atoms, 120 k-points, spin-polarised, 7 steps): 97 s to 3.5 min each on 16 vCPUs.", "r²SCAN single point with band energies (26 atoms, 240 k-points, bands at 191 k-points, spin-polarised): 4.7 min on 16 vCPUs (Intel Xeon).", "Together these used 7.7 vCPU-hours and 40 s of an H100."]}}